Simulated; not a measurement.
{"formula": "LiEuH3", "space_group": "Pm-3m", "property": "magnetic ordering temperature, exchange couplings and magnons", "method": {"name": "r²SCAN+U (U = 5.4 eV on Eu) linear response, with a classical Monte Carlo", "program": "The DFT code and UppASD 6.0.2"}, "notes": ["The spins are turned slightly, with all the electrons free to relax, and the energy is mapped on E = −Σ J e·e over pairs of unit vectors, so a positive J favours parallel spins.", "The magnons are from linear spin-wave theory without anisotropy.", "The Curie–Weiss temperature is much rougher than an ordering temperature, and can have the wrong sign where couplings compete.", "A coupling's neighbours are the number of such pairs that an atom of its first site has, on average.", "The remaining notes are on the crystal's structure and ground state.", "r²SCAN can make the volume of a compound of divalent Eu 5% too small.", "r²SCAN can choose the wrong magnetic order in a metal."], "caution": "The crystal's structure or ground state is in some doubt; see the notes after the results.", "values": {"curie_temperature_K": 53, "mean_field_temperature_K": 71, "curie_weiss_temperature_K": 71, "model_keeps_the_order": true, "magnon_bandwidth_meV": 8.2, "spin_wave_stiffness_meV_Å2": 13, "exchange_stiffness_pJ_per_m": 0.72, "mean_spins_with_what_they_induce_μB": {"Eu": 7.0}, "chief_couplings": [{"pair": "Eu–Eu", "distance_Å": 3.72, "neighbours": 6, "J_meV": 2.59}, {"pair": "Eu–Eu", "distance_Å": 5.26, "neighbours": 12, "J_meV": 0.33}, {"pair": "Eu–Eu", "distance_Å": 6.44, "neighbours": 8, "J_meV": -0.17}]}, "measured": ["Measured: Curie temperature 37 K (cubic perovskite)."], "structure": {"cell": {"a": 3.72}, "sites": [["Li", "1a", 0, 0, 0], ["Eu", "1b", 0.5, 0.5, 0.5], ["H", "3d", 0.5, 0, 0]], "relaxed_in": "r²SCAN", "starting_structure": "a measured one, of the deuterated compound, from the Crystallography Open Database"}, "ground_state": {"method": "r²SCAN", "program": "dft", "energy_above_hull_meV_per_atom": 0, "magnetic_order": "ferromagnetic"}, "notes_on_the_results": {"notes": ["Europium's couplings are weak, so they can be sensitive to the PAW data, to the U, and to the orbitals on which that acts, which here are orthogonalised pseudo-atomic ones.", "In this calculation it is an insulator.", "All of one atom's couplings add up to: Eu +18.2 meV. The model fades them out between 7 and 14 Å, and each sum is of the faded ones, though the chief couplings are given whole.", "In the model this order is stable against every small turn, so no spiral, canting or other order lies lower.", "The response is on a k-mesh of 500 points, with a smearing of 0.05 eV.", "The remaining notes are on the crystal's structure and ground state.", "Its volume ends 5% smaller than in the measured structure from which it began, which is beyond the usual error.", "r²SCAN puts europium's filled 4f states too high, which often closes a gap, and then makes its magnetic order unreliable. In that functional the crystal's electrons nearly fill whole bands, so the real one may well be a semiconductor."]}, "run_times": {"this_property": ["r²SCAN+U single point (5 atoms, 7×7×7 k-mesh, spin-polarised, light settings): 5 s on 4 vCPUs (AMD EPYC).", "r²SCAN+U single point with exchange couplings (5 atoms, 500 k-points, spin-polarised): 2.3 min on 4 vCPUs (Intel Xeon).", "UppASD, classical Heisenberg Monte Carlo temperature scan with the model's ground state and spin waves (1 spin and 125 couplings per cell, supercells of some thousands of spins): 2.2 min on 2 vCPUs (Intel Xeon).", "Together these used 14 vCPU-minutes."]}}